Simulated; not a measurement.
{"title": "GeH₄(g) → GeH₃* + H*, at two neighbouring rebonded atoms at a step's foot (bare Si and bare Ge) on otherwise H-covered Si(001)-2×1 with rebonded SB steps", "sort": "dissociative adsorption", "process": "epitaxy on Si from the vapour, or its doping, pretreatment or contamination", "equation": "GeH₄(g) → GeH₃* + H*", "surface": "H-covered Si(001)-2×1 with rebonded SB steps: a strip of the top layer, three dimers long, that repeats every eight surface spacings. The steps cross its dimer rows, and the lower terrace's first atoms are bonded to their edges. Each dangling bond bears H, except at the reacting site. The site is two neighbouring rebonded atoms at a step's foot (Si and Ge), which are bare. What it costs to uncover a site isn't counted. In the equation, * marks a group on the surface.", "molecules": ["germane"], "series": [{"series": "dissociative adsorption, as the face changes (reaction: GeH₄(g) → GeH₃* + H*; crystal: Si; cover of the other sites: H; site's atoms: Si and Ge)", "what_changes": "the face", "here": "(001)-2×1 with rebonded SB steps, at two neighbouring rebonded atoms at a step's foot (bare Si and bare Ge)"}, {"series": "dissociative adsorption, as the site's atoms change (reaction: GeH₄(g) → GeH₃* + H*; crystal: Si; face: (001)-2×1 with rebonded SB steps; cover of the other sites: H; site: two neighbouring rebonded atoms at a step's foot)", "what_changes": "the site's atoms", "here": "at two neighbouring rebonded atoms at a step's foot (bare Si and bare Ge)"}, {"series": "dissociative adsorption, as the reaction changes (crystal: Si; face: (001)-2×1 with rebonded SB steps; cover of the other sites: H; at two neighbouring rebonded atoms at a step's foot (bare Si and bare Ge))", "what_changes": "the reaction", "here": "GeH₄(g) → GeH₃* + H*"}], "method": {"slab": "The slab has 7 atomic layers, and was built at the bulk's r²SCAN+rVV10 lattice constants. Its lowest two layers are held, as is the underside's ending of H. The top's reconstruction and cover were chosen, and weren't tested against others. For this record DFT relaxed all but the 128 held atoms of the slab's 294 (GeSi₂₀₃H₉₀), in a periodic cell of 15.37 by 30.75 Å at 90° (4.73 nm²) that is 25 Å high.", "dft": "Plane-wave PAW DFT in our DFT code, with a cutoff of 510 eV (around which the plane waves fade out), the single k-point (0.25, 0.25), Gaussian smearing of 0.02 eV and a dipole correction. Each gas is one molecule in a box, at the same cutoff. Structures were converged on r²SCAN+rVV10's own forces, to 0.03 eV/Å unless a doubt says otherwise, by our optimiser, in which a learned potential only chooses the next point. Each energy is then a single point with a search for lower electronic states, magnetic ones included. The values in HSE06-D3(BJ), rev-vdW-DF2 and RPBE are such single points on r²SCAN+rVV10's structures, and not those methods' own minima or saddles. RPBE has no dispersion term, so can put a state that dispersion binds, as it does a large adsorbed molecule, far too high.", "search": "Paths were searched with the potential PET-MAD (PET-MAD-S 1.6, learned from r²SCAN without spin), with D3(BJ) added. From 2 choices of reacting atoms it relaxed 96 poses with the bonds half made, tried to climb from 6 of them to saddles, and drove the bonds from 10 other starts, and found 10 paths, repeats included. The choices were of these sorts: GeH₃ goes to the Si atom and H to the Ge atom; GeH₃ goes to the Ge atom and H to the Si atom. 3 of the lowest paths were then tried in DFT. The record gives one that runs downhill from the gas if there is one, and otherwise the lowest, preferring those without side reactions. Each saddle has a negative curvature in DFT, and was followed down on both sides. A lower path, or another reaction altogether, may exist. Any barrier between the gas and the path's start wasn't searched for in DFT.", "zero_point_terms": "They are harmonic, from the vibrations of 12 atoms at and around the reacting bonds, with all the others held. Each is for r²SCAN+rVV10's own states, and needn't suit a method whose value is between others."}, "known_errors": ["This sort of step missed our check against measurements. Against 3 measured activation energies of hydrides' and HCl's sticking on Si(001) and Ge(001), with zero-point terms added and the lowest of our mechanisms for each, r²SCAN+rVV10 was off by 0.33 eV on average (98% of their mean size), and too low in each. On the same structures the error was 0.26 eV (77%) in HSE06-D3(BJ), 0.21 eV (62%) in rev-vdW-DF2, 0.19 eV (57%) in RPBE. An apparent activation energy of sticking is only a rough measure of the saddle's energy from the gas.", "In 94 random steps of this kind, a second search with two to four times the tries found a path more than 0.1 eV lower, or one with no barrier, in 6, where barriers averaged 1.0 eV. Six slower ones hadn't ended, and neither search can find a mechanism that wasn't among its routes.", "On our structures, mostly of non-metals, VASP's single points repeated 133 of r²SCAN+rVV10's barriers to 0.008 eV on average (1% of their mean size), and 159 reaction energies to 0.012 eV (1%). A finer k-mesh moved such values by under 0.01 eV on average (under 1%), and by 0.17 eV at most.", "Energies are electronic ones, extrapolated to no smearing, with no zero-point, thermal or entropy terms and no spin–orbit coupling. They hold for this slab and coverage, and the slab's size wasn't varied for this case."], "reacting_bonds": {"site_and_mechanism": "GeH₃ goes to the Ge atom and H to the Si atom", "bonds_to_form": ["Ge295–Ge24", "H296–Si23"], "bonds_to_break": ["Ge295–H296"]}, "outcome": "One saddle was found on the path.", "values": [{"quantity": "barrier", "definition": "The energy of the saddle less that of the path's start.", "eV": {"r²SCAN+rVV10": 0.1, "HSE06-D3(BJ)": 0.16, "rev-vdW-DF2": 0.12, "RPBE": 0.09}, "agreement": "The slab's 3 methods with dispersion span 0.06 eV.", "zero_point_term_to_add_eV": {"r²SCAN+rVV10": -0.04}}, {"quantity": "saddle's energy from the gas", "definition": "The energy of the saddle less that of the reactants apart. It's negative where the saddle lies below the gas's level.", "eV": {"r²SCAN+rVV10": -0.26, "HSE06-D3(BJ)": -0.33, "rev-vdW-DF2": -0.44, "RPBE": -0.03}, "agreement": "The slab's 3 methods with dispersion agree on the sign, and span 0.18 eV, or 69% of r²SCAN+rVV10's value.", "zero_point_term_to_add_eV": {"r²SCAN+rVV10": -0.02}}, {"quantity": "reverse barrier", "definition": "The energy of the saddle less that of the path's end.", "eV": {"r²SCAN+rVV10": 2.14, "HSE06-D3(BJ)": 2.2, "rev-vdW-DF2": 1.89, "RPBE": 1.92}, "agreement": "The slab's 3 methods with dispersion span 0.31 eV, or 14% of r²SCAN+rVV10's value.", "zero_point_term_to_add_eV": {"r²SCAN+rVV10": -0.06}}, {"quantity": "adsorption energy", "definition": "The energy of the path's start less that of the reactants apart. It's negative where the gas binds, before it reacts. Only places near the reacting sites were searched.", "eV": {"r²SCAN+rVV10": -0.36, "HSE06-D3(BJ)": -0.48, "rev-vdW-DF2": -0.55, "RPBE": -0.12}, "agreement": "The slab's 3 methods with dispersion agree on the sign, and span 0.19 eV, or 53% of r²SCAN+rVV10's value. RPBE, without dispersion, has the same sign as r²SCAN+rVV10.", "zero_point_term_to_add_eV": {"r²SCAN+rVV10": 0.02}}, {"quantity": "reaction energy", "definition": "The energy of the path's end less that of the reactants apart. It's negative where the step releases energy. The product is the minimum in which this path ends, and may not be the lowest.", "eV": {"r²SCAN+rVV10": -2.4, "HSE06-D3(BJ)": -2.53, "rev-vdW-DF2": -2.33, "RPBE": -1.94}, "agreement": "The slab's 3 methods with dispersion agree on the sign, and span 0.20 eV, or 8% of r²SCAN+rVV10's value. RPBE, without dispersion, has the same sign as r²SCAN+rVV10.", "zero_point_term_to_add_eV": {"r²SCAN+rVV10": 0.04}}], "rate_constants": {"about": "log₁₀ of rates in s⁻¹ over one saddle at one site, by harmonic transition-state theory. Each takes its method's energies, and r²SCAN+rVV10's quantum vibrations of the atoms that the zero-point terms cover, with those under 50 cm⁻¹ raised to that. The spread is that of the methods with dispersion. It isn't the whole error, since tunnelling, other paths, anharmonic motion and the other atoms' entropy are left out. None is given where a barrier is too low for the theory, or from a molecule that the method binds by under 3kT. They haven't been checked against measurements, and aren't rates of growth or etching.", "tables": [{"of": "From the gas over the saddle. It's for a free site and an ideal gas at 1 Torr, and holds while adsorbed molecules mostly desorb again. None is given where they would mostly fill the site.", "rates": [{"celsius": 400, "log10_per_second": {"r²SCAN+rVV10": 4.4, "HSE06-D3(BJ)": null, "rev-vdW-DF2": null, "RPBE": 2.7}}, {"celsius": 600, "log10_per_second": {"r²SCAN+rVV10": 4.1, "HSE06-D3(BJ)": 4.5, "rev-vdW-DF2": null, "RPBE": 2.7}}, {"celsius": 800, "log10_per_second": {"r²SCAN+rVV10": 4.0, "HSE06-D3(BJ)": 4.3, "rev-vdW-DF2": null, "RPBE": 2.8}}, {"celsius": 1000, "log10_per_second": {"r²SCAN+rVV10": 3.9, "HSE06-D3(BJ)": 4.1, "rev-vdW-DF2": null, "RPBE": 2.9}}]}, {"of": "From the path's start over the saddle. The molecule can desorb instead, so this doesn't rank gases by how readily they react.", "rates": [{"celsius": 400, "log10_per_second": {"r²SCAN+rVV10": 11.5, "HSE06-D3(BJ)": 11.1, "rev-vdW-DF2": 11.4, "RPBE": null}, "spread_in_decades": 0.4}, {"celsius": 600, "log10_per_second": {"r²SCAN+rVV10": 11.6, "HSE06-D3(BJ)": 11.3, "rev-vdW-DF2": 11.5, "RPBE": null}, "spread_in_decades": 0.3}, {"celsius": 800, "log10_per_second": {"r²SCAN+rVV10": 11.7, "HSE06-D3(BJ)": 11.4, "rev-vdW-DF2": 11.6, "RPBE": null}, "spread_in_decades": 0.3}, {"celsius": 1000, "log10_per_second": {"r²SCAN+rVV10": 11.7, "HSE06-D3(BJ)": 11.5, "rev-vdW-DF2": 11.7, "RPBE": null}, "spread_in_decades": 0.2}]}, {"of": "Backwards from the path's end over the saddle.", "rates": [{"celsius": 400, "log10_per_second": {"r²SCAN+rVV10": -3.2, "HSE06-D3(BJ)": -3.7, "rev-vdW-DF2": -1.4, "RPBE": -1.6}, "spread_in_decades": 2.3}, {"celsius": 600, "log10_per_second": {"r²SCAN+rVV10": 0.4, "HSE06-D3(BJ)": 0.0, "rev-vdW-DF2": 1.8, "RPBE": 1.6}, "spread_in_decades": 1.8}, {"celsius": 800, "log10_per_second": {"r²SCAN+rVV10": 2.6, "HSE06-D3(BJ)": 2.3, "rev-vdW-DF2": 3.8, "RPBE": 3.7}, "spread_in_decades": 1.5}, {"celsius": 1000, "log10_per_second": {"r²SCAN+rVV10": 4.2, "HSE06-D3(BJ)": 3.9, "rev-vdW-DF2": 5.2, "RPBE": 5.0}, "spread_in_decades": 1.3}]}]}, "notes": ["HSE06-D3(BJ)'s values are less sure, since the program warned of the path's start and the saddle (dispersion reference change)."], "states": {"about": "All of these are r²SCAN+rVV10's, unless a key names another method. An atom's number is its place in the cell, and a bonded neighbour is any atom within about 1.3 times the sum of the covalent radii, which at a saddle can be a mere contact. Energies count from the surface before the step, with any arriving gas far away. An imaginary wavenumber is from DFT's curvature along a direction that the optimiser's model gave, so its size is a lower limit. Stiff vibrations are the harmonic ones above 1300 cm⁻¹, of the atoms around the reacting bonds alone. Bader's charges are left out where their basins were doubtful, and on a slab with covalent bonds between like atoms, where their signs can mislead. Löwdin's are on another scale, and are too positive by the electrons that their orbitals miss, as their mean shows. Atoms' moments are Hirshfeld's. A slab's gap and edges are those of the whole thin slab at its k-points, surface states and underside included, so they aren't the material's own. Those points omit Γ, so they can overstate even the slab's gap, and serve only to compare states. Where a molecule has no bound empty level, its LUMO is a state of its box. The dipole is the whole cell's, and is positive where its positive end is on top.", "in_order": [{"state": "the surface before the step", "is": "a minimum", "bonded_neighbours_Å": {"Si23": "Si55 2.37, Si54 2.38, Si27 2.51", "Ge24": "Si55 2.44, Si56 2.44, Si28 2.58"}, "loewdin_charges_e": {"Si23": 0.04, "Ge24": -0.03, "mean of all atoms": 0.04}, "moments_muB": {"cell": 0.0, "Si23": -0.58, "Ge24": 0.53}, "gap_eV": {"r²SCAN+rVV10": 1.03, "HSE06-D3(BJ)": 1.36}, "band_edges_from_the_vacuum_eV": {"r²SCAN+rVV10": {"highest_filled": -5.07, "lowest_empty": -4.04}, "HSE06-D3(BJ)": {"highest_filled": -5.24, "lowest_empty": -3.88}}, "dipole_e_Å": 0.46}, {"state": "the arriving gas", "is": "a molecule of GeH₄", "lengths_Å": {"Ge295–H296": 1.52}, "stiff_vibrations_per_cm": [2165, 2175, 2176, 2176], "bonded_neighbours_Å": {"Ge295": "H296 1.52, H299 1.52, H298 1.52, H297 1.52", "H296": "Ge295 1.52"}, "loewdin_charges_e": {"Ge295": 0.39, "H296": -0.04, "mean of all atoms": 0.04}, "homo_lumo_gap_eV": {"r²SCAN+rVV10": 8.5, "HSE06-D3(BJ)": 8.66}}, {"state": "the path's start", "is": "a minimum", "energy_eV": -0.36, "lengths_Å": {"Ge295–Ge24": 4.18, "H296–Si23": 1.79, "Ge295–H296": 1.61}, "stiff_vibrations_per_cm": [1701, 2163, 2195, 2211], "bonded_neighbours_Å": {"Si23": "H296 1.79, Si55 2.36, Si54 2.38, Si27 2.49", "Ge24": "Si55 2.49, Si56 2.51, Si28 2.68", "Ge295": "H299 1.51, H297 1.52, H298 1.52, H296 1.61", "H296": "Ge295 1.61, Si23 1.79"}, "loewdin_charges_e": {"Si23": 0.24, "Ge24": -0.22, "Ge295": 0.51, "H296": -0.06, "mean of all atoms": 0.04}, "gap_eV": {"r²SCAN+rVV10": 1.11, "HSE06-D3(BJ)": 1.47}, "dipole_e_Å": 0.83}, {"state": "the saddle", "is": "a saddle", "energy_eV": -0.26, "lengths_Å": {"Ge295–Ge24": 3.27, "H296–Si23": 1.74, "Ge295–H296": 1.7}, "angles_deg": {"H296–Ge295–Ge24": 68, "Ge295–H296–Si23": 157}, "imaginary_wavenumber_per_cm": 62, "stiff_vibrations_per_cm": [1356, 2110, 2140, 2176], "bonded_neighbours_Å": {"Si23": "H296 1.74, Si55 2.35, Si54 2.40, Si27 2.50", "Ge24": "Si55 2.44, Si56 2.51, Si28 2.62", "Ge295": "H298 1.52, H299 1.52, H297 1.53, H296 1.70", "H296": "Ge295 1.70, Si23 1.74"}, "loewdin_charges_e": {"Si23": 0.2, "Ge24": -0.16, "Ge295": 0.42, "H296": -0.08, "mean of all atoms": 0.04}, "gap_eV": {"r²SCAN+rVV10": 1.16, "HSE06-D3(BJ)": 1.46}, "dipole_e_Å": 0.63}, {"state": "the path's end", "is": "a minimum", "energy_eV": -2.4, "lengths_Å": {"Ge295–Ge24": 2.43, "H296–Si23": 1.49, "Ge295–H296": 3.94}, "stiff_vibrations_per_cm": [2118, 2133, 2138, 2156], "bonded_neighbours_Å": {"Si23": "H296 1.49, Si55 2.38, Si54 2.39, Si27 2.51", "Ge24": "Ge295 2.43, Si55 2.43, Si56 2.44, Si28 2.56", "Ge295": "H299 1.53, H297 1.53, H298 1.53, Ge24 2.43", "H296": "Si23 1.49"}, "loewdin_charges_e": {"Si23": 0.17, "Ge24": -0.05, "Ge295": 0.28, "H296": -0.05, "mean of all atoms": 0.04}, "gap_eV": {"r²SCAN+rVV10": 1.42, "HSE06-D3(BJ)": 1.86}, "dipole_e_Å": 0.48}]}, "structures": {"about": "Positions in Å of the reacting groups and the atoms that hold them, with the vacuum along +z. The slab is periodic in its plane, so two bonded atoms may be printed a cell apart. The minima and saddles are r²SCAN+rVV10's.", "the path's start": "Si23 7.77 10.71 13.40; Ge24 11.51 10.48 14.16; Si27 7.76 13.20 13.51; Si28 11.47 13.10 13.63; Si54 5.73 9.85 12.54; Si55 9.76 9.82 12.52; Si56 13.39 9.88 12.60; Ge295 8.06 10.80 16.49; H296 7.91 10.07 15.06; H297 6.71 11.48 16.69; H298 8.30 9.64 17.44; H299 9.21 11.77 16.36", "the saddle": "Si23 7.80 10.69 13.52; Ge24 11.42 10.55 13.99; Si27 7.76 13.18 13.53; Si28 11.46 13.14 13.60; Si54 5.75 9.85 12.59; Si55 9.69 9.83 12.43; Si56 13.40 9.87 12.62; Ge295 9.34 10.49 16.52; H296 8.53 10.25 15.03; H297 8.00 10.48 17.27; H298 10.21 9.38 17.07; H299 9.92 11.89 16.61", "the path's end": "Si23 7.70 10.63 13.74; Ge24 11.51 10.61 13.79; Si27 7.75 13.13 13.57; Si28 11.47 13.16 13.57; Si54 5.76 9.88 12.56; Si55 9.59 9.84 12.52; Si56 13.48 9.87 12.54; Ge295 11.53 9.69 16.04; H296 7.72 10.14 15.14; H297 10.22 8.98 16.34; H298 12.67 8.68 16.16; H299 11.75 10.79 17.08"}, "run_times": ["relaxations with the learned potential PET-MAD and D3(BJ) (294 atoms): 78 s on 8 vCPUs (Intel Xeon).", "r²SCAN+rVV10 relaxation in our DFT code, with the learned potential PET-MAD choosing the steps, 7 runs (294 atoms): 326 to 1,632 s each on 16 vCPUs (AMD EPYC, Intel Xeon).", "a run of our DFT code that needed more memory, 9 runs (294 to 299 atoms): 164 to 602 s each on 16 vCPUs (AMD EPYC).", "r²SCAN+rVV10 single point in our DFT code, with a search for lower electronic states, 13 runs (294 to 299 atoms): 208 to 1,033 s each on 32 vCPUs (AMD EPYC, Intel Xeon).", "search for the step's paths with the learned potential PET-MAD and D3(BJ) (299 atoms): 8,306 s on 16 vCPUs (AMD EPYC).", "r²SCAN+rVV10 relaxation of a molecule in our DFT code, with the learned potential PET-MAD choosing the steps (5 atoms): 18 s on 8 vCPUs (AMD EPYC).", "r²SCAN+rVV10 single point of a molecule in our DFT code, with a search for lower electronic states (5 atoms): 19 s on 8 vCPUs (AMD EPYC).", "r²SCAN+rVV10 search for saddles and their ends in our DFT code, with the learned potential PET-MAD choosing the steps (299 atoms): 5,446 s on 32 vCPUs (AMD EPYC).", "r²SCAN+rVV10 relaxation in our DFT code, with the learned potential PET-MAD choosing the steps, 3 runs (299 atoms): 399 to 614 s each on 32 vCPUs (AMD EPYC).", "rev-vdW-DF2 single point of a molecule in our DFT code, with a search for lower electronic states (5 atoms): 11 s on 8 vCPUs (AMD EPYC).", "RPBE single point of a molecule in our DFT code, with a search for lower electronic states (5 atoms): 6 s on 8 vCPUs (AMD EPYC).", "HSE06-D3(BJ) single point of a molecule in our DFT code, with a search for lower electronic states (5 atoms): 16 s on 8 vCPUs (AMD EPYC).", "rev-vdW-DF2 single point in our DFT code, with a search for lower electronic states (294 atoms): 429 s on 32 vCPUs (Intel Xeon).", "RPBE single point in our DFT code, with a search for lower electronic states (294 atoms): 931 s on 16 vCPUs (AMD EPYC).", "HSE06-D3(BJ) single point in our DFT code, with a search for lower electronic states (294 atoms): 44 s on one H200.", "rev-vdW-DF2 single points on 3 structures in our DFT code, with a search for lower electronic states (299 atoms): 1,659 s on 32 vCPUs (Intel Xeon).", "RPBE single points on 3 structures in our DFT code, with a search for lower electronic states (299 atoms): 828 s on 16 vCPUs (AMD EPYC).", "HSE06-D3(BJ) single points on 3 structures in our DFT code, with a search for lower electronic states (299 atoms): 151 s on one H200.", "r²SCAN+rVV10 force constants by finite differences in our DFT code, 4 runs (294 to 299 atoms): 3,547 to 7,371 s each on 16 vCPUs (AMD EPYC, Intel Xeon).", "r²SCAN+rVV10 force constants by finite differences in our DFT code (5 atoms): 53 s on 8 vCPUs (AMD EPYC)."]}